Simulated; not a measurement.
{"material": "amorphous Sb₁₂Ge₇Se₈₁", "nominal_atomic_percent": {"Ge": 7.0, "Sb": 12.0, "Se": 81.0}, "how_its_cells_were_made": "A learned potential (a NEP) cooled 6 melts of about 100 atoms (starting temperature 1200 K) at 0.7 K/ps, under 0.3 GPa, and another, PET-MAD, annealed them. VASP, in r²SCAN+rVV10 without spin, then relaxed each glass's atoms and volume at 0 K. The melts were cooled under a load, which was chosen to bring six trial glasses near their measured densities. So fast a quench leaves more disorder than a real glass has, and the composition may really crystallise or unmix.", "cell": "Number 6 of 6. One cell's values scatter about the glass's.", "atoms_in_the_cell": {"Ge": 7, "Sb": 12, "Se": 81}, "structure": {"method": "A learned potential's quench, last relaxed in r²SCAN+rVV10 by our DFT code.", "cubic_cell_side_angstrom": 14.415, "positions_angstrom": {"Ge": [[8.63, 7.67, 14.27], [8.6, 12.49, 4.89], [10.47, 13.9, 11.69], [1.9, 11.25, 7.57], [10.54, 4.79, 6.98], [2.09, 3.69, 11.65], [7.91, 3.18, 0.66]], "Sb": [[13.91, 10.24, 10.3], [7.33, 11.1, 12.0], [11.67, 2.35, 9.04], [6.79, 5.89, 7.11], [8.17, 13.36, 8.5], [10.84, 9.33, 12.3], [5.4, 10.85, 3.17], [6.13, 0.82, 4.5], [3.54, 3.54, 5.45], [3.88, 3.01, 1.54], [7.95, 7.37, 10.08], [4.19, 5.41, 9.75]], "Se": [[3.49, 4.82, 13.14], [7.19, 8.97, 3.4], [3.69, 5.63, 7.16], [6.39, 7.04, 13.77], [6.22, 4.03, 2.14], [8.81, 1.06, 1.21], [14.04, 4.28, 0.28], [10.83, 4.59, 4.6], [4.61, 1.68, 13.83], [11.52, 8.83, 3.85], [10.75, 13.84, 9.32], [5.69, 2.57, 6.45], [0.05, 0.87, 10.48], [11.72, 12.06, 5.84], [14.23, 8.77, 13.52], [0.96, 5.22, 10.11], [0.28, 4.4, 5.24], [9.07, 6.5, 1.9], [12.77, 7.89, 9.69], [1.59, 6.87, 13.67], [0.1, 13.78, 4.16], [2.14, 1.56, 6.53], [3.47, 2.91, 9.89], [4.3, 6.73, 2.62], [2.65, 13.22, 8.71], [5.45, 11.35, 6.07], [8.18, 10.77, 6.48], [7.21, 12.72, 2.95], [1.74, 6.97, 4.65], [6.29, 8.21, 8.21], [13.79, 6.59, 11.35], [7.38, 2.63, 12.8], [3.77, 1.05, 3.31], [9.71, 1.33, 3.43], [12.6, 0.3, 1.1], [10.07, 6.84, 12.58], [0.41, 2.82, 3.52], [12.96, 3.51, 2.19], [10.67, 10.19, 6.68], [0.37, 14.25, 1.86], [8.34, 13.49, 12.55], [9.85, 4.59, 0.8], [5.13, 13.66, 6.4], [12.52, 4.81, 8.25], [8.81, 0.08, 6.19], [0.2, 8.17, 5.93], [0.59, 2.0, 12.46], [2.86, 9.28, 8.53], [9.24, 9.97, 14.32], [0.93, 6.06, 1.31], [2.47, 8.22, 2.68], [2.27, 11.55, 0.69], [12.51, 7.3, 5.35], [0.25, 2.8, 7.19], [9.42, 2.91, 7.9], [11.09, 1.61, 12.64], [10.65, 12.18, 3.74], [2.0, 9.62, 10.68], [13.98, 9.59, 1.27], [12.15, 8.07, 1.74], [5.96, 8.1, 11.71], [5.08, 13.87, 0.09], [3.67, 9.69, 0.11], [5.72, 10.75, 0.45], [3.07, 13.04, 13.53], [2.5, 11.18, 5.26], [6.82, 4.77, 9.53], [9.18, 10.14, 10.34], [11.65, 12.68, 0.45], [5.67, 7.48, 4.38], [0.25, 11.47, 4.45], [5.61, 11.97, 10.11], [9.35, 6.81, 7.28], [5.4, 14.2, 10.73], [8.86, 3.36, 4.26], [1.22, 13.19, 10.57], [12.94, 1.19, 6.98], [13.97, 10.99, 7.84], [12.21, 12.48, 12.59], [7.01, 1.05, 9.46], [9.49, 3.11, 11.82]]}}, "density": {"method": "The volume that VASP's r²SCAN+rVV10 gave after the learned potential's quench.", "known_error": "It was about 4% under the measured density in 32 chalcogenide glasses and films.", "g_per_cm3": 4.64}, "thermal_conductivity": {"method": "Calculated by the harmonic theory of Allen and Feldman, in r²SCAN+rVV10 without spin, by our plane-wave PAW DFT code. That relaxed the cell's atoms again at its volume, to 0.003 eV/Å, and found its force constants by perturbation theory, at 300 eV and Γ. They were interpolated to 4×4×4 wavevectors, with the long-ranged forces of the Born charges. A mode's diffusivity sums its couplings to the others by the heat flux, and we gave that sum's delta function a Gaussian's standard deviation of 0.35 meV, which is four spacings of the lower half of the modes. The modes have Bose–Einstein statistics, and the structure is frozen at every temperature. Anharmonicity, the long free paths of sound waves, any electrons' heat and a film's interfaces are left out.", "known_error": "It usually reads low, and it failed its check on changes. For about 35 chalcogenide glasses and films at room temperature, it gave a median of about 0.75 of the measured value, and 0.6 to 1.15 for eight in ten. Most bulk selenides read about 0.7, as did Ge₂Sb₂Te₅, the best-measured film, while one laboratory's films and two Te-rich glasses mostly read high. It followed the changes among bulk Ge–Ga–Se glasses, but among like tellurides it did worse than assuming none. Other temperatures are unchecked, and many such glasses soften or crystallise below 600 K.", "at_300_k_w_per_m_k": 0.149, "along_x_y_and_z_at_300_k_w_per_m_k": [0.141, 0.148, 0.158], "by_temperature_w_per_m_k": {"100 K": 0.137, "150 K": 0.144, "200 K": 0.147, "250 K": 0.148, "300 K": 0.149, "400 K": 0.15, "500 K": 0.15, "600 K": 0.15}}, "dielectric_response": {"method": "Perturbation theory in r²SCAN+rVV10 by our DFT code, on one shifted k-point, with the ions' part from the harmonic modes at Γ. One soft mode can dominate that part in a cell.", "known_error": "These weren't checked against measurements, and defect levels in a quenched cell's gap can inflate them. In 99 chalcogenide cells the electronic constant was a median 6% above that of a method in VASP, and the static one 9%. In this cell, the program warned that the k-points may be too few for this response.", "electronic_dielectric_constant": 8.95, "static_dielectric_constant": 17.6, "mean_born_charges_e": {"Ge": 2.48, "Sb": 3.07, "Se": -0.67}}, "run_times": ["r²SCAN+rVV10 relaxation, perturbation theory with a field and Allen–Feldman sums in our DFT code (100 atoms): 1,094 s on 16 vCPUs (AMD EPYC)."]}